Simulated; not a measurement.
{"formula": "Hf2Ga3", "space_group": "Fdd2", "property": "dilute substitutional solute", "of": {"solute": "Sn"}, "method": {"name": "r²SCAN supercell, relaxed in a fixed cell and corrected for its strain", "program": "dft", "known_error": "In pure non-magnetic metals, plain r²SCAN missed 22 measured heats of solution by 0.13 eV on average and up to 0.5, 32 changes of volume by 0.6 Å³ and up to 3.8, with transition metals' the worst, and 18 bindings with a vacancy by 0.07 eV and up to 0.2, and all three heats at saturation were 0.3 to 0.7 eV too high; no compound was checked."}, "notes": ["One atom of Sn took the place of one of Ga or Hf in a supercell of 60 atoms that repeats every 9.4 Å, and the atoms were relaxed in the fixed cell. Each of three unlike sites was calculated.", "An element's sites are numbered in the order in which the structure lists them.", "The values leave out spin–orbit coupling."], "structure": {"cell": {"a": 9.363, "b": 13.62, "c": 5.449}, "sites": [["Hf", "16b", 0.0689, 0.1977, 0], ["Ga", "8a", 0, 0, 0.1327], ["Ga", "16b", 0.0699, 0.1155, 0.5102]], "relaxed_in": "r²SCAN", "starting_structure": "a measured one from the Crystallography Open Database"}, "values": {"replaces": "Ga", "site": ["Ga", "16b", 0.0699, 0.1155, 0.5102], "heat_of_solution_from_its_element_eV": 0.38, "chemical_potential_of_the_replaced_atom_for_that_heat_from_its_element_eV": -0.39, "heat_of_solution_at_saturation_eV": 0.43, "change_of_volume_Å3_per_solute_atom": 7.8}, "ground_state": {"method": "r²SCAN", "program": "dft", "energy_above_hull_meV_per_atom": 0, "magnetic_order": "none"}, "notes_on_the_results": {"notes": ["Its heat of solution on Ga2 is 0.38 eV, counted from grey Sn (space group Fd-3m). That is for the growth of the host that favours the solute most, with a chemical potential, counted from the element at 0 K, of −0.39 eV for Ga, in equilibrium with solid HfGa (structure by analogy). The heat would be 0.48 eV on Ga1 and 1.96 eV on Hf, in the growth that favours each. So those differences needn't be site preferences. The Sn prefers the site of Ga2 to that of Hf by 1.85 eV where the host is grown poorest in Ga, and the site of Ga2 to that of Hf by 1.39 eV where it is poorest in Hf. At saturation the heat on Ga2 is 0.43 eV, with chemical potentials, counted from the elements at 0 K, of 0.00 eV for Sn and −0.34 eV for Ga, in equilibrium with elemental Sn and solid Hf₅GaSn₃ from the Materials Project. The higher the heat at saturation, the less dissolves. r²SCAN puts grey tin about 0.1 eV too low beside the metal, which raises a heat that is counted from it.", "With the Sn on Ga2, relaxing moves the nearest atoms: 4 Ga by 0.09 Å outwards on average; 6 Hf by 0.06 Å outwards on average. The Sn ends 0.05 Å off the site, and as nearest neighbours has 4 Ga at 2.71 to 2.80 Å and 6 Hf at 2.88 to 3.04 Å. By the cell's stress and the host's bulk modulus, each atom of Sn would swell the crystal by 7.8 Å³, or 45% of a mean atom's volume. For the fixed cell's strain, 0.02 eV has been taken off its energy there. This state has no moments, and no run started with one on the solute.", "On Ga1 the Sn would change the volume by +7.3 Å³, and has 4 Ga at 2.69 to 2.74 Å and 6 Hf at 2.89 to 3.13 Å. On Hf it would change the volume by +6.1 Å³, and has 9 Ga at 2.89 to 3.22 Å and 4 Hf at 3.21 to 3.36 Å.", "No site between the atoms was calculated. Each cell was relaxed again after the Sn had been pushed 0.3 Å off its place, so that no symmetry could hold it. That gained no more than 0.02 eV. A lower form may still have been missed. Zero-point motion and the entropy of vibrations are left out."]}, "run_times": {"this_property": ["Choice of a supercell: 3 s on 16 vCPUs (AMD EPYC).", "r²SCAN single point, 6 runs: from 14 s (10 atoms, 864 k-points) to 7.1 min (60 atoms, 144 k-points) on 16 vCPUs (AMD EPYC), summing to 19 min.", "r²SCAN relaxation in a fixed cell, 9 runs (60 atoms, 3×3×3 k-mesh): from 65 s (4 steps) to 2.5 min (5 steps) on 16 vCPUs (AMD EPYC), summing to 18 min.", "Together these used 9.8 vCPU-hours.", "Its runs, timed or not, include those on the perfect crystal, but not any shared ones behind its elements' energies and its competing phases."]}}